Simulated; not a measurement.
{"formula": "AgAl3As2Te2", "space_group": "P-4m2", "property": "doping limits", "method": {"name": "r²SCAN+rVV10 supercells of the charged native defects, at one k-point, corrected for their size, and set against HSE06's band edges", "program": "VASP 6.6.1, with our DFT code for the band edges and the permittivity, and pydefect 0.10.1 for the correction", "known_error": "Where two crystals' limits differed by 0.75 eV or more, the one with the lower value had reached the higher measured carrier density in 26 of 26 p-type pairs, mostly against three oxides, and 36 of 47 n-type ones, and in wide gaps the limits can be too hopeful by 0.7 eV or more."}, "notes": ["A limit is the Fermi level at which the first of these native defects costs nothing, and says nothing of whether a dopant dissolves or is shallow.", "The remaining notes are on the crystal's structure and ground state.", "r²SCAN+rVV10 puts Cu's and Ag's filled d levels too high, so such a compound's gap is typically 0.6 to 1.1 eV too narrow, and can close."], "structure": {"cell": {"a": 4.123, "c": 12.369}, "sites": [["Ag", "1a", 0, 0, 0], ["Al", "1d", 0, 0, 0.5], ["Al", "2f", 0.5, 0.5, 0.2775], ["As", "2g", 0, 0.5, 0.3886], ["Te", "2g", 0, 0.5, 0.8522]], "relaxed_in": "r²SCAN+rVV10", "starting_structure": "a calculated one, made by putting other elements into a structure from the Materials Project or the Crystallography Open Database and relaxing it with the learned potential PET-OMat"}, "values": {"host_band_gap_eV": 1.53, "p_type_limit_above_valence_band_eV": -0.27, "n_type_limit_below_conduction_band_eV": 1.01, "growth_for_these_limits": "the best for each doping"}, "ground_state": {"method": "r²SCAN+rVV10", "program": "our DFT code", "energy_above_hull_meV_per_atom": 32, "magnetic_order": "none"}, "notes_on_the_results": {"notes": ["The limits are from vacancies of Ag, Al, As and Te; interstitial Ag, Al, As and Te; the antisites Te on As, Te on Ag, Te on Al, As on Ag, As on Al, Ag on Te, Ag on As, Al on Te, Al on Ag, As on Te, Ag on Al and Al on As. Net charges are in brackets, with any spin. With its electrons paired, each is taken at its usual charges, or, if it has none, at growing charges of both signs, up to one that is too great for it, and beyond 4 only as far as its ions' full charges lead. Unpaired electrons are tried where one of those states has a level for them. A listed state needn't be the defect's stable one anywhere in the gap, and at a high charge may include carriers that the host traps beside it. The supercell has 64 atoms, and its images lie 11.7 Å apart. There, at one mean-value k-point, away from Γ, VASP relaxed 113 defect structures with PBEsol, and then, with r²SCAN+rVV10, each defect's best at each charge that it held. A relaxation stops, often at its first step in the second functional, once it is predicted to gain under 4 meV more in the first or 8 meV in the second, and that gain is counted. One that runs out of steps may have up to 50 meV left. The size correction (after Kumagai and Oba) uses a static permittivity of 9.8.", "Aligned by the mean electrostatic potential, HSE06's valence-band top lies 0.30 eV below r²SCAN+rVV10's, and its conduction-band bottom 0.13 eV above r²SCAN+rVV10's, whose gap is 1.10 eV with the supercell's settings. These values leave out spin–orbit coupling, which narrows the ground state's gap by 0.03 eV. The chemical potentials are bounded by the crystal's competing phases, calculated in our DFT code with r²SCAN+rVV10 at 0 K. Any lower form of its own formula is ignored. These energies put the crystal 32 meV per atom above its competing phases of other formulas, so it is taken as level with them, which narrows the chemical potentials' range or fixes them.", "p-type limit: −0.27 eV, counted from the valence-band top into the gap, and so inside the band. Only with the Fermi level there would Te on As (+) cost nothing. By HSE06's edges that is too near the edge to tell whether p-type doping is hindered. This is with chemical potentials, counted from the elements at 0 K, of −0.04 eV for Ag, −1.22 eV for Al, 0.00 eV for As and −0.17 eV for Te, in equilibrium with elemental As, solid AlAs from the Materials Project, solid AgAlTe₂ from the Materials Project and solid Ag₂Te from the Materials Project.", "In that growth, with the Fermi level at the valence-band top, the formation energies, in the order in which the donors would pin it, are 0.27 eV for Te on As (+), 0.71 eV for Al on Ag (2+), 0.55 eV for interstitial Ag (+), 1.41 eV for As on Ag (2+), 2.75 eV for interstitial Al (3+), 2.53 eV for interstitial Al (2+, spin 1/2), 3.92 eV for interstitial As (3+), 1.32 eV for As on Ag (+, spin 1/2), 2.72 eV for the Te vacancy (2+), 2.79 eV for interstitial As (2+, spin 1/2), 1.40 eV for interstitial As (+), 1.59 eV for Al on Ag (+, spin 1/2), 1.60 eV for Te on Ag (+), 1.81 eV for Te on Al (+), 4.03 eV for Ag on As (2+), 2.16 eV for Ag on Te (+), 2.69 eV for interstitial Al (+), 3.33 eV for Al on Te (+), 3.34 eV for Ag on As (+, spin 1/2), 3.34 eV for the Te vacancy (+, spin 1/2) and 3.79 eV for the As vacancy (+). Where a defect costs more at a greater charge, by these energies it never takes that charge with the Fermi level in the gap. Te on As (+) has 4 Al at 2.71 Å, where As had 4 Al at 2.48 Å.", "n-type limit: 1.01 eV, counted from the conduction-band bottom into the gap. With the Fermi level there, the Ag vacancy (−) costs nothing. This is with chemical potentials, counted from the elements at 0 K, of 0.00 eV for Ag, −1.10 eV for Al, −0.11 eV for As and −0.24 eV for Te, in equilibrium with elemental Ag, solid AlAs from the Materials Project, solid AgAlTe₂ from the Materials Project and solid Ag₂Te from the Materials Project.", "In that growth, with the Fermi level at the conduction-band bottom, the formation energies, in the order in which the acceptors would pin it, are −1.01 eV for the Ag vacancy (−), −0.86 eV for Ag on Al (2−), −0.37 eV for As on Te (−), −0.49 eV for the Al vacancy (3−), 0.84 eV for the Te vacancy (2−), 2.49 eV for Ag on Te (3−), 3.50 eV for Ag on As (4−), 1.76 eV for Ag on Te (2−, spin 1/2), 3.57 eV for the As vacancy (4−, spin 1/2), 2.89 eV for interstitial As (3−), 2.90 eV for the As vacancy (3−), 3.18 eV for Ag on As (3−, spin 1/2), 2.81 eV for Ag on As (2−), 2.95 eV for the As vacancy (2−, spin 1/2), 3.04 eV for interstitial Te (2−), 3.12 eV for Al on As (2−), 1.63 eV for Ag on Te (−), 1.75 eV for interstitial As (−), 2.07 eV for Al on Te (−), 2.97 eV for Ag on As (−, spin 1/2), 2.99 eV for the As vacancy (−), 3.04 eV for interstitial Te (−, spin 1/2) and 3.95 eV for Al on As (−, spin 1/2). Where a defect costs more at a greater charge, by these energies it never takes that charge with the Fermi level in the gap. Around the Ag vacancy (−), its 4 nearest Te (at first 2.76 Å away) move about 0.2 Å inwards.", "The As vacancy (3+), the As vacancy (2+), Te on Ag (3+), Te on Ag (2+), Te on Al (3+), Te on Al (2+), As on Ag (4+), As on Ag (3+), As on Al (2+), As on Al (+), Ag on Te (3+), Ag on Te (2+), Ag on As (4+), Ag on As (3+), Al on Te (3+), Al on Te (2+) and the Al vacancy (2−) are left out, since each doesn't hold that charge here, and takes electrons from the valence band or from distant atoms. Interstitial As (2−), Al on Te (3−) and Al on Te (2−) are left out, since each doesn't hold that charge here, and gives electrons to the conduction band or to distant atoms. Whether a defect holds a charge was tested only in PBEsol or r²SCAN, so a state that is left out might be held with the Fermi level between r²SCAN's band edge and HSE06's. The p-type limit lies beyond r²SCAN's own band edge, so such a state could pin the Fermi level sooner. A hole or an electron in a wide orbital that is made of a band's own states is taken to move with that band's edge from r²SCAN to HSE06. The formation energies above include that change, which is 0.61 eV for interstitial As (3+), 0.61 eV for Ag on As (2+), 0.25 eV for Ag on Te (3−) and 0.30 eV for Al on As (−, spin 1/2)."]}, "run_times": {"this_property": ["Our DFT code, r²SCAN single point, 2 runs (8 atoms): 10 s (50 k-points) and 10 s (243 k-points) on 4 vCPUs.", "Our DFT code, r²SCAN single point with band energies, 2 runs (8 atoms, 50 k-points): 9 s (bands at 10 k-points) and 12 s (bands at 42 k-points) on 4 vCPUs (AMD EPYC).", "Our DFT code, HSE06 single point with band energies (8 atoms, 147 k-points, bands at 3 k-points): 1.8 min on 16 vCPUs (AMD EPYC).", "Our DFT code, r²SCAN single point with band energies (8 atoms, 147 k-points, bands at 4 k-points): 8 s on 4 vCPUs (AMD EPYC).", "Our DFT code, r²SCAN DFPT Γ-point phonons, permittivity and Born charges with their ground state (8 atoms, 128 k-points, 432-point k-mesh for the density and further k-points of its own for the field's response): 54 s on 16 vCPUs (AMD EPYC).", "pydefect, finite-size charge corrections, 157 runs: 2 to 3 s each on 4 vCPUs, summing to 6.1 min.", "Its runs, timed or not, include those on the perfect crystal, and any on an element, but not those behind its hull of competing phases."]}}